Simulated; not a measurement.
{"subject": "Segregation of S to the coincidence interface of Ir(111) with Si-terminated 3C-SiC(111)", "series": ["Guests at the coincidence interface of Ir(111) with Si-terminated 3C-SiC(111), in which the guest changes", "S at the interfaces of Ir (fcc), in which the other material or the faces that meet changes"], "method": "Plane-wave PAW r²SCAN, at a cutoff of 570 eV, with no spin–orbit coupling, zero-point energy or entropy. The periodic cell has 144 sites and one guest for every 0.77 nm² of the interface, 9.4 Å from its images. Its size is fixed, and its second interface, whose atoms are held, is 13.2 Å away across the Ir. The learned potential PET-MAD proposed forms at the interface from 49 starts. r²SCAN relaxed 6 of those forms, mostly the likeliest to be lowest. The perfect crystal, in a cell of 108 sites, was searched likewise. The starts had the guest both on sites and in holes, and an atom that it replaces goes to the perfect crystal. A guest beside a vacancy wasn't tried, and a large one may lie lower there. Nor was it tried on the sites of the SiC or inside that, where it may lie lower. Relaxations ran to 0.015 eV/Å, looser than the program's default, on 6 k-points with a Gaussian smearing of 0.25 eV. Each energy is a single point on 31 k-points, at a smearing of 0.15 eV, with a search for lower electronic states, extrapolated to no smearing. In those the program solves a few k-points and interpolates to the rest, which isn't its default, and the search's trials take a coarser mesh. The other cells' meshes are about as dense. The other methods are such single points on r²SCAN's lowest structures, scaled to their own volume of Ir: PBEsol (390 eV, lengths × 0.9959) and RPBE (390 eV, lengths × 1.011). Neighbours are an element's atoms up to 1.25 times as far as its nearest. A segregation energy is a form's energy less that of the guest's lowest form in the perfect crystal, so a negative one means that the interface binds it. Whether the guest would dissolve or precipitate isn't tested.", "known_errors": "In our tests on 6 cases at interfaces, twice the area moved the lowest segregation energy by 0.04 eV on average (8% of the mean size, and at most 0.11 eV), and the change in the work of separation by 0.07 eV on average (8% of the mean size, and at most 0.18 eV). Harder searches on other potentials found a form over 0.05 eV lower, in the bulk or at the interface, in none of 20 random cases, and on the faces in 4 of 20. None of those tests had a compound wire or SiO2. ", "lab_check": "Too few measurements could be compared to pass or fail our segregation energies at interfaces. Against the only one, a loosely measured enthalpy at Al's interface with Al₂O₃, r²SCAN bound the guest too weakly, by 57% of the measured size.", "clean_interface": {"method": "r²SCAN", "surface_cells_of_wire_and_partner": [4, 3], "angle_between_their_shortest_lattice_vectors_deg": 30.0, "wire_strain_percent": 0, "partner_principal_strains_percent": [1.9, 1.9], "wire_thickness_A": 13.2, "partner_thickness_A": 10.3, "wire_atoms_in_a_full_layer": 12, "wire_atoms_added_at_the_interface": 0, "wires_outer_layers": [{"atoms": 12, "spacing_from_the_partners_first_layer_A": 2.29}], "pairs_across_the_interface": {"Ir-C": {"shortest_A": 2.82}, "Ir-Si": {"shortest_A": 2.41, "within_3.02_A": {"pairs_per_nm2": 23.4, "mean_A": 2.69}}}, "work_of_separation_J_m2": 4.42, "work_of_parting_one_layer_within_the_wire_J_m2": 4.22, "found_by": "learned potentials' searches over translations and the number of the wire's atoms, with the lowest forms relaxed in r²SCAN. The orientation and termination were chosen, and the interface was kept sharp."}, "in_the_perfect_crystal": [{"form": "in place of Ir", "r²SCAN": {"site_without_the_guest": {"neighbours": "12 Ir at a mean 2.72 Å", "Voronoi_volume_A3": 14.2}, "guest_off_that_site_A": 0.62, "guest_to_neighbours_A": {"Ir": [2.34, 2.34, 2.34, 2.35, 2.83, 2.83, 2.83, 2.83]}, "guest_Voronoi_volume_A3": 14.2, "largest_move_of_the_host_A": 0.05, "guest_Bader_charge_e": -0.19}}], "at_the_interface": [{"form": "in place of Ir, 0.7 Å from the plane", "such_places_per_nm2": 11.72, "r²SCAN": {"site_without_the_guest": {"neighbours": "1 Si at a mean 2.41 Å and 9 Ir at a mean 2.72 Å", "Voronoi_volume_A3": 14.8}, "guest_off_that_site_A": 0.72, "guest_to_neighbours_A": {"Si": [2.14], "Ir": [2.26, 2.5, 2.51]}, "guest_Voronoi_volume_A3": 15.6, "largest_move_of_the_host_A": 0.28, "guest_Bader_charge_e": -0.75, "segregation_energy_eV": -1.23}}, {"form": "in place of Ir, 1.3 Å from the plane (the roomiest site)", "such_places_per_nm2": 3.91, "r²SCAN": {"site_without_the_guest": {"neighbours": "9 Ir at a mean 2.71 Å, 1 C at a mean 2.82 Å and 3 Si at a mean 2.97 Å", "Voronoi_volume_A3": 14.8}, "guest_off_that_site_A": 0.63, "guest_to_neighbours_A": {"Ir": [2.29, 2.31, 2.37, 2.4, 2.73], "Si": [3.0, 3.04, 3.47], "C": [3.06]}, "guest_Voronoi_volume_A3": 14.8, "largest_move_of_the_host_A": 0.11, "guest_Bader_charge_e": -0.25, "segregation_energy_eV": -1.17}}, {"form": "in place of Ir, 2.6 Å from the plane (the tightest site)", "such_places_per_nm2": 11.72, "r²SCAN": {"site_without_the_guest": {"neighbours": "12 Ir at a mean 2.71 Å", "Voronoi_volume_A3": 14.2}, "guest_off_that_site_A": 1.01, "guest_to_neighbours_A": {"Ir": [2.22, 2.33, 2.35, 2.39, 2.47]}, "guest_Voronoi_volume_A3": 14.5, "largest_move_of_the_host_A": 0.65, "guest_Bader_charge_e": -0.22, "segregation_energy_eV": -0.69}}, {"form": "in place of Ir, 3.4 Å from the plane", "such_places_per_nm2": 3.91, "r²SCAN": {"site_without_the_guest": {"neighbours": "12 Ir at a mean 2.72 Å", "Voronoi_volume_A3": 14.2}, "guest_off_that_site_A": 0.55, "guest_to_neighbours_A": {"Ir": [2.31, 2.32, 2.33, 2.76, 2.77, 2.8, 2.82, 2.83, 2.84]}, "guest_Voronoi_volume_A3": 14.3, "largest_move_of_the_host_A": 0.06, "guest_Bader_charge_e": -0.21, "segregation_energy_eV": -0.13}}, {"form": "interstitial, 2.4 Å from the plane", "such_places_per_nm2": 3.91, "r²SCAN": {"nearest_site_of_the_clean_cell_A": 1.22, "guest_to_neighbours_A": {"Ir": [2.08, 2.12, 2.12, 2.12]}, "guest_Voronoi_volume_A3": 12.1, "largest_move_of_the_host_A": 0.86, "guest_Bader_charge_e": -0.16, "segregation_energy_eV": 0.29}}, {"form": "interstitial, 0.3 Å from the plane", "such_places_per_nm2": 11.72, "r²SCAN": {"nearest_site_of_the_clean_cell_A": 1.58, "guest_to_neighbours_A": {"Si": [2.08], "Ir": [2.09, 2.11, 2.16], "C": [2.77, 2.79, 3.29]}, "guest_Voronoi_volume_A3": 12.4, "largest_move_of_the_host_A": 0.56, "guest_Bader_charge_e": -0.59, "segregation_energy_eV": 0.55}}], "lowest_form": {"segregation_energy_eV": {"r²SCAN": -1.23, "PBEsol": -0.98, "RPBE": -1.08}, "agreement": "The methods agree on the sign. In r²SCAN, PBEsol and RPBE the interface binds the guest. They span 0.25 eV, or 20% of the largest."}, "cohesion": {"method": "The cell is parted between its two materials by 13 Å of vacuum, with a dipole correction, and relaxed. The change in the work of separation is the guest's energy on the faces less that in its lowest form at the interface (Rice and Wang's measure), so a positive one strengthens it and a negative one embrittles it. This is ideal brittle parting, with no plasticity, and it matters only as far as the guest gathers there. r²SCAN relaxed 5 of the potential's forms on the faces. The two materials stay joined at the cell's second interface.", "lab_check": "This sort missed its lab check, of the sign of a guest's effect on adhesion. With the guest in the lowest form that counted on either face, r²SCAN (in some cases r²SCAN+rVV10) had the right sign in 12 of 13 cases where it lowers a measured adhesion, and in 6 of 11 where it raises one (3 of 11 before we found values on oxides' faces unsound, and stopped counting them). With the guest kept on the wire's face those were 9 of 13 and 9 of 11. Most of the measurements are loose, and a bare face can be far more reactive than a real one.", "doubts": ["Some of these results are doubtful; see the notes after them."], "with_the_guest_on_the_face_of_the_wire": {"form": "added, 1.7 Å beyond the outermost plane of the face of Ir", "r²SCAN": {"guest_to_neighbours_A": {"Ir": [2.29, 2.29, 2.3]}, "largest_move_of_the_host_A": 0.09, "guest_Bader_charge_e": -0.26, "change_in_work_function_eV": -0.14, "segregation_energy_eV": -5.02}, "change_in_work_of_separation_eV_per_guest": {"r²SCAN": -3.79, "PBEsol": -3.84, "RPBE": -3.6}, "at_this_coverage": {"r²SCAN": {"J_m2": -0.79, "percent_of_the_clean_work": -17.9}}, "agreement": "The methods agree on the sign. In r²SCAN, PBEsol and RPBE it lowers the work of separation of the interface. They span 0.24 eV, or 6% of the largest."}, "with_the_guest_on_the_face_of_the_other_material": {"form": "added, 1.7 Å beyond the outermost plane of the face of SiC", "r²SCAN": {"guest_to_neighbours_A": {"Si": [2.4, 2.41, 2.42], "C": [2.97, 2.97, 2.98]}, "largest_move_of_the_host_A": 0.15, "guest_Bader_charge_e": -1.14, "change_in_work_function_eV": -0.98, "segregation_energy_eV": -4.8}, "change_in_work_of_separation_eV_per_guest": {"r²SCAN": -3.57, "PBEsol": -4.0, "RPBE": -3.73}, "at_this_coverage": {"r²SCAN": {"J_m2": -0.74, "percent_of_the_clean_work": -16.8}}, "agreement": "The methods agree on the sign. In r²SCAN, PBEsol and RPBE it lowers the work of this parting, which isn't the easiest. They span 0.43 eV, or 11% of the largest."}, "notes_on_the_results": {"doubts": ["In r²SCAN, PBEsol and RPBE, on the faces, the cell without the guest is magnetic, and the guest can change its moments.", "The clean Ir parts more easily within itself, so this isn't where the joint would break, and its own atoms may also gain by staying on the other face."]}}, "structure": {"about": "The lowest form at the interface, relaxed in r²SCAN, in Å, from the guest outwards. The interface is normal to z.", "cell": [[8.156, 4.709, 0.0], [-8.156, 4.709, 0.0], [0.0, 0.0, 23.485]], "atoms": "S 0.00 0.00 0.00; Si 0.14 -0.23 2.12; Ir 1.12 -1.89 -0.55; Ir -1.71 -1.77 -0.44; Ir 2.40 0.59 -0.45; Ir -0.29 -1.02 -2.73; C -1.67 -0.23 2.58; C 1.05 1.34 2.58; Ir -3.01 0.62 -0.46; Ir 1.00 2.95 -0.45; Ir 1.05 1.36 -2.69; C 1.07 -1.84 2.48; Ir -1.65 1.34 -2.66; Ir -1.68 2.95 -0.49; Si 0.22 2.91 1.84; Si -2.62 1.28 1.84; Si -2.49 -1.81 1.85; Si 2.82 1.26 1.84; Ir 2.41 -1.01 -2.69; Si 0.11 -3.44 1.87; Si 2.94 -1.81 1.86; C -1.67 2.90 2.37; Ir -3.01 -0.99 -2.65; Ir -0.27 -4.12 -0.43; Ir 3.73 -1.82 -0.43; Ir 1.06 -3.39 -2.70; Ir -0.31 3.68 -2.65; C -1.67 -3.38 2.57; C 3.77 -0.24 2.56; Ir -1.66 -3.37 -2.67; Si -1.68 -0.24 4.44; Si 1.06 1.34 4.44; Ir -4.38 -1.83 -0.48; Ir 3.78 1.35 -2.67; Si 1.07 -1.83 4.41; Ir 1.07 -0.23 -4.89; Ir -1.66 -0.23 -4.86; Ir 5.15 0.53 -0.43; C -4.38 1.33 2.57; C -0.77 1.34 5.02; C -4.38 -1.81 2.38; Ir -4.38 1.35 -2.69; Ir -0.31 2.11 -4.89; C -0.75 -1.81 5.03; C 1.96 -0.25 5.03; Si -1.67 2.90 4.35; Ir -0.31 -2.59 -4.90; Si -5.33 -0.18 1.85; Ir -5.70 0.48 -0.43; Si -1.67 -3.38 4.42; Si 3.77 -0.24 4.41; Si 5.54 -0.17 1.84; Ir 2.41 2.13 -4.89; Ir 5.13 -1.02 -2.66; Ir 2.41 -2.60 -4.90; C -3.49 -0.25 5.02; C 1.97 2.91 5.02; Ir -3.03 2.13 -4.89; Ir 3.78 -0.23 -4.86; Ir -3.02 -2.60 -4.89; Si -4.38 1.33 4.42; C 1.96 -3.39 5.04; Ir -5.72 -1.03 -2.68; Si -4.38 -1.81 4.36; Ir -4.36 -0.23 -4.89; C 4.67 1.34 5.02; Si -0.76 1.34 6.91; C 4.69 -1.81 5.01; Ir -0.30 0.55 -7.11; Si -0.76 -1.81 6.91; Si 1.96 -0.24 6.91; Ir 1.06 -1.80 -7.09; Ir -1.66 -1.81 -7.11; C 0.16 -0.24 7.52; Ir 2.41 0.55 -7.11; C -7.10 -0.24 2.56; Si -3.48 -0.25 6.91; Ir -3.03 0.55 -7.11; Si 1.97 2.90 6.91; Ir 1.06 2.90 -7.11; Ir -1.66 2.91 -7.08; Si 1.96 -3.38 6.92; C 0.14 2.89 7.52; C -2.58 1.34 7.52; Ir 6.50 -0.24 -4.89; C -2.58 -1.82 7.52; C 2.86 1.34 7.52; Ir -0.31 -4.16 -7.10; C 0.14 -3.37 7.52; Ir 3.78 -1.81 -7.10; C 2.86 -1.82 7.52; Si -7.10 -0.24 4.42; Si 4.67 1.34 6.90; Ir -4.39 -1.81 -7.07; Si 4.69 -1.81 6.90; Ir -7.10 -0.25 -4.87; Ir 5.13 0.55 -7.11; C 7.39 -0.25 5.01; Ir -5.74 0.55 -7.12; C -5.28 -0.24 7.53; Ir -0.29 -1.02 -9.30; C 5.59 -0.24 7.52; Si 0.13 -0.24 9.42; Ir 1.05 1.33 -9.36; Ir -1.67 1.35 -9.30; Ir 2.41 -1.03 -9.30; Ir -3.03 -1.03 -9.30; Si -2.56 1.32 9.42; Si 0.15 2.91 9.42; Si -2.56 -1.80 9.42; Si 2.87 1.32 9.42; Ir 1.05 -3.36 -9.30; Ir -0.31 3.68 -9.30; Si 2.87 -1.80 9.42; Si 0.16 -3.39 9.42; C -1.66 -0.24 9.93; Ir -1.67 -3.38 -9.36; Si 7.40 -0.25 6.90; Ir 3.77 1.35 -9.30; C 1.05 1.33 10.02; C 1.05 -1.81 10.05; Ir -4.39 1.33 -9.36; C -1.66 2.90 10.05; C 3.77 -0.24 9.93; Ir 5.14 -1.02 -9.30; C -1.66 -3.38 10.02; Si -5.30 -0.24 9.42; Si 5.57 -0.24 9.42; Ir -5.73 -1.02 -9.30; C -4.38 1.33 10.02; C -4.38 -1.81 10.05; Ir 1.04 -0.22 -11.51; Ir -1.66 -0.24 -11.47; Ir -0.29 2.12 -11.51; Ir -0.31 -2.61 -11.51; Ir 2.41 2.10 -11.51; Ir 2.43 -2.59 -11.51; Ir 3.77 -0.24 -11.47; Ir -3.03 2.10 -11.51; Ir -3.00 -2.59 -11.51; C -7.10 -0.24 9.93; Ir -4.40 -0.22 -11.51; Ir 6.48 -0.22 -11.51; Ir -7.10 -0.24 -11.47"}, "run_times": ["relaxations with the learned potential PET-MAD, which propose the guest's sites, 3 runs (108 to 144 atoms): 92 to 405 s each on 16 vCPUs (AMD EPYC).", "r²SCAN relaxation, 15 runs (108 to 145 atoms): 135 to 894 s each on 8 vCPUs (AMD EPYC, Intel Xeon).", "r²SCAN single point, with a search for lower electronic states, in the DFT code (108 atoms): 302 s on 16 vCPUs (AMD EPYC).", "r²SCAN single point, with a search for lower electronic states, in the DFT code (108 atoms): 52 s on one H100.", "PBEsol stresses of the perfect crystal, for its lattice, in the DFT code (1 atoms): 5 s on 16 vCPUs (AMD EPYC).", "PBEsol single point, with a search for lower electronic states, in the DFT code (108 atoms): 204 s on 16 vCPUs (Intel Xeon).", "PBEsol single point, with a search for lower electronic states, in the DFT code, 6 runs (108 to 145 atoms): 19 to 70 s each on one H200.", "RPBE stresses of the perfect crystal, for its lattice, in the DFT code (1 atoms): 5 s on 16 vCPUs (AMD EPYC).", "RPBE single point, with a search for lower electronic states, in the DFT code, 2 runs (108 to 145 atoms): 135 to 1,121 s each on 16 vCPUs (AMD EPYC).", "RPBE single point, with a search for lower electronic states, in the DFT code, 6 runs (108 to 145 atoms): 21 to 71 s each on one H200.", "r²SCAN single point, with a search for lower electronic states, in the DFT code, 11 runs (144 to 145 atoms): 47 to 122 s each on one H200.", "r²SCAN relaxation, 3 runs (144 to 145 atoms): 797 to 1,327 s each on 16 vCPUs (AMD EPYC).", "r²SCAN relaxation, 4 runs (144 to 145 atoms): 25 to 43 s each on one H200.", "r²SCAN single point, with a search for lower electronic states, in the DFT code (145 atoms): 2,942 s on 32 vCPUs (Intel Xeon).", "PBEsol single point, with a search for lower electronic states, in the DFT code (145 atoms): 542 s on 32 vCPUs (Intel Xeon)."]}